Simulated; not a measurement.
{"formula": "Cs3Ti2Br9", "space_group": "Cmc2_1", "property": "orbital make-up of the electronic states", "method": {"name": "r²SCAN+U+rVV10 (U = 1.4 eV on Ti), with Löwdin's projections of the states", "program": "our DFT code", "known_error": "In our tests on eleven compounds of Cr to Ni, VASP's U, which acts on other orbitals than our DFT code's, gave the d states 1 to 9 points more of the valence edge, in one made the lowest empty state another band's, and moved the d states' centre up by up to 0.4 eV and the anion's p down by up to 0.6 in the five where those were compared, while another choice of orbitals often changes a share by 10 to 60% of itself."}, "notes": ["Our DFT code projects the states on free atoms' orbitals, made orthogonal by Löwdin's method, and our own script averages over energy, so counts and shares are approximate.", "A shell's centre is the mean energy of the middle 80% of its filled states, over all its element's atoms, and its marks are the means around their 10% and 90% points. Its count includes its share of the bonds, so a formally empty shell has one too.", "Energies are from the valence-band top, and states are counted down to −17 eV. A shell may have gaps between its marks, so its centre is a mean and needn't be a level. Weight in a distant band can pull a mark far out, and the centre too.", "The U lowers the filled states of the shell that it acts on and raises the empty ones, so these figures depend on its size.", "The shares of the highest filled and the lowest empty state are means over any states that are degenerate with them. Those within 0.3 eV can differ, since a flatter band nearby can outweigh that state.", "The rest of the states lies in shells that aren't named, such as most elements' outer s, or in no orbital, as between the atoms. Most metals' empty p shells aren't projected on, so their neighbours' counts and shares take in part of that weight.", "The empty d shell of Cs isn't projected on, so the other atoms' shares take in part of that weight.", "These states are calculated without spin–orbit coupling, which would split Br 4p and Cs 5p.", "The remaining notes are on the crystal's structure and ground state.", "In our tests on five chlorides and bromides, the gap in r²SCAN with a U was up to 1.5 eV too narrow.", "r²SCAN+U+rVV10 can choose the wrong magnetic order, or give one to a crystal that really has none.", "A U can give moments to a compound with one d electron that really has none, as it does the metal SrVO₃, and VO₂, whose ions really pair.", "With a U, an order of the d orbitals can distort a crystal far more than it really does."], "caution": "The crystal's structure or ground state is in some doubt; see the notes after the results.", "structure": {"cell": {"a": 7.521, "b": 13.164, "c": 18.818}, "sites": [["Cs", "4a", 0, 0.0057, 0], ["Cs", "4a", 0, 0.3275, 0.3277], ["Cs", "4a", 0, 0.3349, 0.6737], ["Ti", "4a", 0, 0.3378, 0.0942], ["Ti", "4a", 0, 0.3404, 0.9084], ["Br", "4a", 0, 0.1726, 0.1634], ["Br", "4a", 0, 0.1762, 0.8384], ["Br", "4a", 0, 0.4966, 0.0029], ["Br", "8b", 0.2359, 0.2592, 0.0003], ["Br", "8b", 0.2435, 0.4216, 0.8378], ["Br", "8b", 0.2497, 0.4141, 0.1628]], "relaxed_in": "r²SCAN+U+rVV10 (U = 1.4 eV on Ti)", "starting_structure": "a calculated one from the Materials Cloud three-dimensional crystals database, as copied in the data set Massive Atomic Diversity"}, "values": {"filled_shells": {"Cs 5p": {"electrons_per_atom": 6.0, "centre_eV": -7.64, "lower_mark_eV": -7.7, "upper_mark_eV": -7.5}, "Ti 3d": {"electrons_per_atom": 2.5, "centre_eV": -2.23, "lower_mark_eV": null, "upper_mark_eV": -0.1}, "Br 4p": {"electrons_per_atom": 5.5, "centre_eV": -2.53, "lower_mark_eV": -3.9, "upper_mark_eV": -1.4}}, "shares_within_0.3_eV_of_the_valence_band_top_percent": {"Ti 3d": 70, "Br 4p": 28, "the rest": 2}, "shares_within_0.3_eV_of_the_conduction_band_bottom_percent": {"Ti 3d": 86, "Br 4p": 12, "the rest": 2}, "shares_of_the_highest_filled_state_percent": {"Ti 3d": 68, "Br 4p": 31, "the rest": 1}, "shares_of_the_lowest_empty_state_percent": {"Ti 3d": 84, "Br 4p": 12, "the rest": 4}, "other_spins_edge_below_the_valence_band_top_eV": 1.08, "other_spins_edge_above_the_conduction_band_bottom_eV": 0.53, "top_and_bottom_have_opposite_spins": false}, "ground_state": {"method": "r²SCAN+U+rVV10", "program": "our DFT code", "energy_above_hull_meV_per_atom": 0, "magnetic_order": "ferromagnetic", "kind_of_order_is_decided_in_this_method": false}, "notes_on_the_results": {"notes": ["Part of Ti 3d lies far down, among the s bands, which pull its lower mark down to −5.8 eV, so that isn't given as a value.", "The highest energy at which Cs 5p holds most of the states is −7.52 eV, and the next band begins 2.55 eV above that.", "The remaining notes are on the crystal's structure and ground state.", "The crystal's relaxation began in space group P6_3/mmc with 28 atoms in the primitive cell, and didn't keep that symmetry.", "The magnetic order is undecided, since the lowest states are too close to rank with confidence.", "The gap depends on the order: in r²SCAN+U+rVV10 and on the same k-points, another state, with opposed spins and no net moment, has a gap that is 0.06 eV wider.", "The electrons with a U may settle in several states, and this is the lowest that a search found in this cell."]}, "run_times": {"this_property": ["Our DFT code, r²SCAN+U+rVV10 single point with density of states (28 atoms, 48 k-points, 243-point k-mesh for the density of states, spin-polarised): 7.2 min on 16 vCPUs (AMD EPYC)."]}}